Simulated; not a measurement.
{"formula": "LiCa2Si3", "space_group": "Pnnm", "property": "optical response and colour of a metal", "method": {"name": "r²SCAN", "program": "dft", "known_error": "In our tests on 21 metals, its reflectance near 633 nm missed the measured one by 4 percentage points in the median, but by 19 to 28 in copper, TiN and AuAl₂, and in an earlier test by 38 in VN."}, "notes": ["The spectrum is that of independent particles, without local fields or spin–orbit coupling. The free electrons' damping isn't calculated, but taken as 0.1 eV. The transitions between bands are smeared by 0.1 eV, and their lifetimes, which would smooth peaks and dips, are left out.", "A reflectance is a flat surface's at normal incidence, and the colour is that of its mirror reflection in daylight. They and ε are means over polarisations. The film is free-standing and has that mean ε, and the sunlight is AM1.5G. The sphere is far smaller than the wavelength, and a value for a range is a mean over photon energy.", "The lowest plasmon is taken as the first energy at which ε₁ rises through zero with an ε₂ under 2, or under 5 if that zero is sharp. The strongest peak of energy loss can lie far higher. Over 8 eV ε₁ often grazes zero, so the plasmon can be many eV wide, and another zero could have counted. Its energy hasn't been tested against measurement."], "caution": "The crystal's structure or ground state is in some doubt; see the notes after the results.", "structure": {"cell": {"a": 10.496, "b": 11.23, "c": 4.378}, "sites": [["Li", "4g", 0.1398, 0.2186, 0], ["Ca", "4g", 0.178, 0.9265, 0], ["Ca", "4g", 0.4495, 0.1507, 0], ["Si", "4g", 0.1081, 0.4609, 0], ["Si", "4g", 0.2446, 0.6329, 0], ["Si", "4g", 0.4651, 0.5985, 0]], "relaxed_in": "r²SCAN", "starting_structure": "a measured one from the Crystallography Open Database"}, "values": {"unscreened_plasma_energy_of_free_electrons_eV": 2.53, "least_unscreened_plasma_energy_over_polarisations_eV": 0.61, "polarisation_of_plasmon_and_onset": "along c", "lowest_plasmon_eV": 14.04, "interband_onset_eV": null, "reflectance_percent": {"450 nm": 40, "550 nm": 39, "633 nm": 38, "650 nm": 38}, "permittivity_at_633_nm": {"ε1": 11, "ε2": 13}, "interband_ε2": {"0.5 eV": 7.7, "0.75 eV": 3.5, "1 eV": 2.9, "1.25 eV": 6.3, "1.5 eV": 11, "2 eV": 13, "3 eV": 13, "5 eV": 8.1}, "colour_CIELAB": {"L*": 69, "a*": 1, "b*": -1, "C*": 1}, "sunlight_absorbed_by_an_opaque_piece_percent": 60, "daylight_through_a_10_nm_film_percent": 32, "width_of_hyperbolic_range_eV": 0.69, "absorption_of_a_small_sphere_in_water_um2_per_um3": {"400 to 700 nm": 11, "700 to 1350 nm": 6.6}, "mean_interband_ε2_from_800_to_2500_nm": 5.7}, "ground_state": {"method": "r²SCAN", "program": "dft", "energy_above_hull_meV_per_atom": 0, "magnetic_order": "none"}, "notes_on_the_results": {"notes": ["The free electrons' plasma energy is 2.53 eV (2.0 along a, 0.6 along b and 3.8 along c). The plasmon is given for light polarised along c, where the crystal conducts best. That polarisation's ε₁ first rises through zero at 1.11 eV, but with an ε₂ of 3.5 that is too damped to count as a plasmon. With such a loss a zero counts only if its width is under a fifth of its energy, and this one's width is 0.31 eV. The lowest zero that is sharp, or has little loss, is the plasmon at 14.04 eV.", "Up to 8 eV, the mean ε₂ of the transitions between bands has a local peak of 14 at 3.5 eV. For light polarised along c, the ε₂ of the transitions between bands is already over 1 at 0.3 eV, the lowest energy that is looked at, so no onset is given. But it falls under 1 higher up. Counting only energies below 5 eV, it stays there longest from 0.64 eV, and that stretch ends at 0.86 eV. A clear window, in which it stays under 1 just above the plasmon, is looked for only where the plasmon lies under 5 eV.", "At 633 nm, by axis, ε is 15 + 21i along a, 12 + 11i along b and 6.8 + 4.9i along c. Depending on the polarisation, it reflects 50% along a, 40% along b and 26% along c, a contrast of 24 points.", "Between 0.5 and 5 eV, a small sphere of it in water absorbs with its most prominent peak at 0.98 eV, where its cross-section for each volume is 13 μm² per μm³ and ε is −3.6 + 3.0i for the polarisation that absorbs most. By 5 eV that cross-section has risen further, to 65. The sphere's plasmon needs ε₁ near −3.5 and a small ε₂.", "From 0.3 eV, the lowest energy that is looked at, to 0.99 eV the crystal is hyperbolic: ε₁ is negative for one polarisation and positive for another, and in both larger in size than ε₂. The loss matters least at 0.60 eV, where ε is 0.84 + 16i along a, 13 + 3.4i along b and −30 + 7.6i along c. Its upper end is set by the negative ε₁, and just beyond it ε is −2.9 + 3.0i along c.", "The remaining notes are on the crystal's structure and ground state.", "Learned potentials relaxed some other structures of this formula and put them higher, and DFT didn't calculate them, so one may still be lower."]}, "run_times": {"this_property": ["r²SCAN single point with independent-particle optics (24 atoms, 126 k-points, 186 empty bands): 30 min on 16 vCPUs (AMD EPYC)."]}}